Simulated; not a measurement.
{"formula": "Sr6In2NF", "space_group": "Fm-3m", "property": "Bader charges", "method": {"name": "r²SCAN+rVV10, with Bader's analysis of the density", "program": "our DFT code", "known_error": "In our tests on over 100 crystals, our DFT code's and VASP's mean charges of an element differed by 0.01 e in the median, and by about 0.3 e at most, in perchlorates, where our DFT code's match a calculation with all the electrons."}, "notes": ["A Bader charge is not an oxidation state: in a salt it's usually smaller, and in an alloy it also counts how the atoms share the space.", "Our own script averages the atoms' charges, and gives any maximum of the density on a bond between two like atoms of a non-metal or metalloid to those atoms.", "Electrons between the atoms, as in an electride, count as an atom's unless the density has a maximum there."], "caution": "The crystal's structure or ground state is in some doubt; see the notes after the results.", "values": {"mean_charges_e": {"Sr": 1.28, "In": -2.35, "N": -2.02, "F": -0.93}, "mean_basin_volumes_Å3": {"Sr": 22.1, "In": 61.5, "N": 19.6, "F": 15.9}}, "structure": {"cell": {"a": 10.52}, "sites": [["Sr", "24e", 0.2413, 0, 0], ["In", "8c", 0.25, 0.25, 0.25], ["N", "4a", 0, 0, 0], ["F", "4b", 0.5, 0.5, 0.5]], "relaxed_in": "r²SCAN+rVV10", "starting_structure": "a calculated one from the Materials Project"}, "ground_state": {"method": "r²SCAN+rVV10", "program": "our DFT code", "energy_above_hull_meV_per_atom": 0, "magnetic_order": "antiferromagnetic"}, "notes_on_the_results": {"notes": ["The remaining notes are on the crystal's structure and ground state.", "DFT often gives a metal weak moments that the real one lacks, so this one's may not be real.", "In its magnetic order, a distortion strains the crystal by up to 1.9% and shifts atoms by up to 0.03 Å, which is averaged out in the structure that is given."]}, "run_times": {"this_property": ["Our DFT code, r²SCAN+rVV10 single point with Bader charges (40 atoms, 128 k-points, spin-polarised): 3.1 min on 16 vCPUs (AMD EPYC)."]}}